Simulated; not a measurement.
{"formula": "BN", "space_group": "Fmm2", "property": "core-level binding energy in X-ray photoemission", "of": {"line": "N 1s"}, "method": {"name": "HSE06 without the valence electrons' spin–orbit coupling, with a core electron taken out of one atom in a supercell of 64 atoms, and the valence electrons relaxed (ΔSCF)", "program": "dft", "known_error": "In our tests without moments, this calculation in HSE06 missed 25 measured lines of B to Ti by 0.45 eV on average, mostly on the low side."}, "notes": ["The hole leaves the supercell charged. The DFT code adds 0.67 eV for its periodic images, with the electrons' permittivity of 2.6 to 4.5 that it gives in r²SCAN.", "Counted from the valence band's top, an energy tells as much of that top as of the atom's charge, and a spectrum that is counted from the Fermi level would lie higher.", "The energies are the calculation's own, with no measured line to set their scale. In the supercell, the DFT code's search for a lower state of the electrons was off. Satellites, vibrations and surfaces are left out.", "The remaining notes are on the crystal's structure and ground state.", "The gap in r²SCAN+rVV10 is typically 20 to 30% too narrow, by our tests."], "values": {"binding_energy_from_the_valence_band_top_eV": 395.62, "counted_from": "the valence band's top"}, "structure": {"cell": {"a": 2.502, "b": 6.587, "c": 4.327}, "sites": [["B", "4a", 0, 0, 0], ["N", "4a", 0, 0, 0.3335]], "relaxed_in": "r²SCAN+rVV10", "starting_structure": "a calculated one from the Materials Project"}, "ground_state": {"method": "r²SCAN+rVV10", "program": "dft", "energy_above_hull_meV_per_atom": 0, "magnetic_order": "none"}, "notes_on_the_results": {"notes": ["The same calculation in plain r²SCAN gives 396.61 eV. Part of that difference is the core's own, and alike in all of the element's crystals."]}, "run_times": {"this_property": ["HSE06 single point (2 atoms, 256 k-points): 5 s on 16 vCPUs (AMD EPYC).", "r²SCAN DFPT permittivity and Born charges with their ground state (2 atoms, 480 k-points, further k-points of its own for the field's response): 4 s on 4 vCPUs (AMD EPYC).", "pydefect, image-charge correction: 1 s on 4 vCPUs (AMD EPYC).", "HSE06 ΔSCF core-level binding energy from a ground state and a spin-polarised core-hole run (64 atoms, 2×2×2 k-mesh): 4.0 min on 16 vCPUs (AMD EPYC).", "r²SCAN+rVV10 single point (2 atoms, 256 k-points): 2 s on 4 vCPUs (AMD EPYC).", "r²SCAN single point (2 atoms, 256 k-points): 3 s on 4 vCPUs (AMD EPYC).", "r²SCAN ΔSCF core-level binding energy from a ground state and a spin-polarised core-hole run (64 atoms, 2×2×2 k-mesh): 25 s on 16 vCPUs (AMD EPYC).", "Together these used 73 vCPU-minutes."]}}